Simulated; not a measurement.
{"formula": "AlAs", "space_group": "F-43m", "property": "relaxed structure and ground state", "method": {"name": "MS2", "program": "VASP 6.6.1", "in_general": "The crystal is relaxed with density functional theory in VASP, a plane-wave PAW code, using MS2, a meta-GGA functional, with spin. DFT starts from a learned potential's guess (PET-MAD or PET-OMat) where that lies near the starting structure, and from the starting structure too where the guess goes far. A few collinear magnetic orders are tried wherever a moment survives, and the relaxation keeps the starting symmetry unless such an order lowers it. All this is at 0 K, for perfectly ordered crystals, without zero-point energy, spin–orbit coupling, a Hubbard U or long-range dispersion forces. VASP gives the energies, forces and stresses, and our own optimiser moves the atoms and the cell, with the stress corrected for the finite cutoff. In our tests, runs on one structure settled in states up to 0.17 eV per atom apart, and volumes were up to 8% too small."}, "values": {"volume_Å3_per_atom": 22.72, "density_g_per_cm3": 3.72, "formation_energy_eV_per_atom": -0.625, "band_gap_eV": 1.81, "least_direct_gap_eV": 2.82, "magnetic_order": "none"}, "structure": {"cell": {"a": 5.664}, "sites": [["Al", "4a", 0, 0, 0], ["As", "4c", 0.25, 0.25, 0.25]], "relaxed_in": "MS2", "starting_structure": "a measured one from the Crystallography Open Database", "before_relaxation": {"space_group": "F-43m", "cell": {"a": 5.661}, "sites": [["Al", "4a", 0, 0, 0], ["As", "4c", 0.25, 0.25, 0.25]]}}, "measured": ["Measured at an unlisted temperature: a = 5.661 Å (Leszczynski et al., Crystal Research and Technology 27, 97, 1992; COD 1540257). The relaxed volume is 0.2% larger."], "notes_on_the_results": {"notes": ["Relaxed AlAs: space group F-43m, 2 atoms in the primitive cell, 22.72 Å³ per atom, 3.72 g/cm³", "Neighbours: Al has 4 As at 2.45 Å [AlAs₄ tetrahedron]. As has 4 Al at 2.45 Å.", "Formation energy: −0.625 eV per atom, from fcc Al (space group Fm-3m) and grey As (space group R-3m).", "Magnetism: no moments survive from a start with parallel spins.", "Band gap (MS2): 1.81 eV, indirect, from Γ to X. The least direct gap is 2.82 eV, at Γ."]}, "run_times": {"this_calculation": ["VASP, MS2 single point, 2 runs (2 atoms): 14 s (5×5×5 k-mesh, spin-polarised, light settings) and 15 s (432 k-points) on 4 vCPUs (Intel Xeon).", "The learned potential PET-OMat, finite-difference Hessian to precondition DFT's relaxation (2 atoms): 10 s on 4 vCPUs (AMD EPYC).", "VASP, MS2 relaxation (2 atoms, 5×5×5 k-mesh, 3 steps): 31 s on 4 vCPUs (Intel Xeon).", "VASP, MS2 single point with band energies (2 atoms, 6×6×6 k-mesh, bands at 85 k-points): 67 s on 4 vCPUs (Intel Xeon).", "Together these used 9.1 vCPU-minutes."]}}